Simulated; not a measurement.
{"formula": "CsPbAsO4", "space_group": "P2_1/m", "property": "point defect", "of": {"defect": "interstitial As"}, "method": {"name": "r²SCAN supercell at one k-point, searched from several starting structures in PBEsol, corrected for its size, and set against HSE06's band edges", "program": "VASP 6.6.1, with our DFT code for the band edges and the permittivity, and pydefect 0.10.1 for the correction"}, "notes": ["Charges from +3 to +1 were calculated, in a supercell of 56 atoms whose images lie 10.3 Å apart. There, at one mean-value k-point, away from Γ, VASP relaxed ten defect structures with PBEsol, and then, with r²SCAN, the best at each charge that the defect held. A relaxation stops, often at its first step in the second functional, once it is predicted to gain under 4 meV more in the first or 8 meV in the second, and that gain is counted. One that runs out of steps may have up to 50 meV left. The size correction (after Kumagai and Oba) uses a static permittivity of 6.4 to 10.9 by axis.", "The band edges are HSE06's, by our DFT code, 4.7 eV apart. Aligned by the mean electrostatic potential, HSE06's valence-band top lies 0.54 eV below r²SCAN's, and its conduction-band bottom 0.23 eV above r²SCAN's, whose gap is 3.97 eV with the supercell's settings. These values leave out spin–orbit coupling, which narrows the ground state's gap by 0.23 eV. Unless it is said below, a deep level stays put while those edges move, so its depth changes by that edge's shift.", "Only its likeliest places were calculated, so a lower one may have been missed.", "The remaining notes are on the crystal's structure and ground state.", "The gap in r²SCAN is typically 20 to 30% too narrow, by our tests.", "With spin–orbit coupling a gap in r²SCAN is usually too narrow, so it needn't be nearer the real one than the gap without."], "caution": "Some of these results are doubtful; see the notes after them.", "structure": {"cell": {"a": 6.554, "b": 6.004, "c": 8.106, "beta": 111.72}, "sites": [["Cs", "2e", 0.1963, 0.25, 0.4604], ["Pb", "2e", 0.2837, 0.25, 0.9967], ["As", "2e", 0.7668, 0.25, 0.8188], ["O", "2e", 0.9143, 0.25, 0.6882], ["O", "2e", 0.9483, 0.25, 0.0346], ["O", "4f", 0.3977, 0.5214, 0.2165]], "relaxed_in": "r²SCAN", "starting_structure": "a calculated one from the Alexandria database"}, "values": {"stable_charges": null, "transition_levels": null, "formation_energy_with_fermi_level_at_valence_band_top_eV": null, "formation_energy_with_fermi_level_in_mid_gap_eV": null}, "ground_state": {"method": "r²SCAN", "program": "our DFT code", "energy_above_hull_meV_per_atom": 18, "magnetic_order": "none"}, "notes_on_the_results": {"notes": ["The defect's levels aren't settled, since at a charge of +3 and +1 the whole cell rearranged. Started from the same rearrangement, the perfect supercell gains nothing that matters in PBEsol, so the rearrangement is the defect's own, and reaches too far for this cell.", "These further numbers aren't settled. States at a charge of +3 and +1 aren't counted, since the whole cell rearranged. If they are counted, then by r²SCAN's own states, at +3 and +1, (+3/+1) lies 1.93 eV above the valence-band top. The formation energy in mid-gap is then 1.77 eV, under the conditions of growth that favour the defect most.", "The remaining notes are on the crystal's structure and ground state.", "The crystal lies 18 meV per atom above another structure of this formula, one built by analogy with a form of CsPbPO₄, in space group Pnma."], "on_the_method": {"known_error": "This sort of defect wasn't checked systematically, but donors' levels deeper than 0.1 eV were 0.4 eV from measured ones on average, and anion vacancies' 0.6 eV; formation energies were 0.5 eV off for Schottky and Frenkel pairs, nearly all in halides, and a like calculation of neutral oxygen vacancies was 0.8 eV off."}}, "run_times": {"this_property": ["Our DFT code, r²SCAN single point (14 atoms, 36 k-points): 9 s on 4 vCPUs (Intel Xeon).", "Our DFT code, HSE06 single point with band energies (14 atoms, 3×3×3 k-mesh, bands at 4 k-points): 77 s on 16 vCPUs (Intel Xeon).", "Our DFT code, r²SCAN single point with band energies (14 atoms, 80 k-points, bands at 4 k-points): 16 s on 4 vCPUs (Intel Xeon).", "Our DFT code, r²SCAN DFPT Γ-point phonons, permittivity and Born charges with their ground state (14 atoms, 36 k-points, further k-points of its own for the field's response): 56 s on 16 vCPUs (Intel Xeon).", "pydefect, finite-size charge corrections, 12 runs: 2 to 3 s each on 4 vCPUs, summing to 27 s.", "Its runs, timed or not, include those on the perfect crystal, and any on an element, but not those behind its hull of competing phases."]}}